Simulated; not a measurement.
{"fragment": "cyclo[CCCH(O)CHCH]", "formula": "C5H3O", "face": "Ru(10-11)", "about": "Part of a network of reactions for the thermal atomic layer deposition of Ru on itself. The slab was cut from the crystal at rev-vdW-DF2's lattice (a = 2.711, c = 4.276 Å), and is 6.5 Å thick, with its lowest 50% of atoms held. In rev-vdW-DF2 its surface energy is 10% above that of the lowest face that was tried, (0001). In rev-vdW-DF2's tests of this slab with Cl, CO and an adatom, a finer k-mesh than the energies' moved an energy of adsorption by up to 0.02 eV (1.0%), a wider cell (where the site was the same) by 0.008 eV (0.4%), and more held layers by 0.09 eV (4.8%), where the percentages are of those energies' mean size.", "method": "Plane-wave PAW DFT. rev-vdW-DF2 made the structures and vibrations, from starts that learned potentials proposed, and r²SCAN+rVV10, optB88-vdW and RPBE are single points on those structures. optB88-vdW is close kin to rev-vdW-DF2, so their agreement shows little, and RPBE has no dispersion, so it binds large fragments too weakly. A star marks what is adsorbed. Each fragment is alone in its cell on a clean face, where a film that grows is crowded and rough. Energies are electronic, with no zero-point energy unless they say so. The slab is Ru56, with its lowest 28 atoms held, in a cell of 0.93 nm² by 25 Å, with a dipole correction. Its k-mesh is 2×2 shifted for structures and 3×3 for energies, which are extrapolated from a Gaussian smearing of 0.2 eV. Each energy had a search for lower electronic states. rev-vdW-DF2's also tested for a magnet, and the other methods have spin only where it found one. Free molecules and solids were relaxed in rev-vdW-DF2 too, in cells and meshes of their own, and each method has one cutoff for them and the slab. Atoms count as bonded within 1.22 times the sum of their covalent radii plus 0.1 Å, and hollows of different stacking aren't told apart. Wavenumbers are with the slab held still, so by the reduced mass the stretch of a bond to one of its atoms is too low, by up to about half where that atom is much the lighter.", "search": "The learned potential PET-MAD relaxed 112 starts, which were made by docking it at random sites. It then tried 96 changes to the lowest. Another learned potential relaxed 144 more starts. DFT relaxed 5 of the proposed structures.", "known_errors": ["Against 9 binding energies of H, O and small molecules on Ru, Rh and Ir, derived from measurements, the mean absolute error was 0.33 eV (29% of the mean size) in rev-vdW-DF2, 0.49 (43%) in r²SCAN+rVV10, 0.33 (29%) in optB88-vdW and 0.29 (25%) in RPBE. In rev-vdW-DF2, all of them were too strong. RPBE's error is mostly that of NH₃ and two alkanes, which it binds too weakly or not at all. In rev-vdW-DF2, 7 differences between them of over 0.2 eV (0.61 on average) were 25% off, and 100% had the right sign. So rev-vdW-DF2 missed our pass mark (0.2 eV and 25%, with differences under 50% off and 85% right in sign). Trends between faces are barely tested. No measured case had a halogen, a precursor or a large ligand, or was on Mo or a compound.", "A random 75 early fragments were searched again, about three times as hard and from another seed. In rev-vdW-DF2 that found a state over 0.1 eV lower (3% of a mean formation energy) in 6 of them, by at most 0.8 eV. The larger ones among them had had about 50 to 65 starts on PET-MAD, where later ones have 112."], "first_starts_that_became_something_else_on_PET-MAD": {"cyclo[C(O)CCCHCH]* + H*": 19, "CHCHCCCHO*": 4, "CCCHCHCO* + H*": 3, "[C]1[C][CH]2[O][CH]2[CH]1*": 3, "others": 6}, "formation_energy_eV": {"reaction": "H2O(g) + 5 CH4(g) → cyclo[CCCH(O)CHCH]* + 9.5 H2(g)", "rev-vdW-DF2": 5.35, "r²SCAN+rVV10": 5.92, "optB88-vdW": 5.45, "RPBE": 7.55, "range": "2.20 eV, 36% of their mean size (0.57 eV without RPBE)", "signs": "agree"}, "in_rev-vdW-DF2": {"bonded": "O to 2 Ru; C to 2 Ru (×2); C to 1 Ru (×2)", "bonds_to_the_slab_Å": {"O1–Ru(s)": [2.11, 2.11], "C4–Ru(s)": [1.97, 2.19], "C5–Ru(s)": [2.1, 2.11], "C6–Ru(s)": [2.21], "C8–Ru(s)": [2.31]}, "own_bonds_Å": {"O1–C2": 1.46, "C2–H3": 1.11, "C2–C4": 1.55, "C4–C5": 1.47, "C5–C6": 1.47, "C6–H7": 1.09, "C2–C8": 1.51, "C6–C8": 1.42, "C8–H9": 1.09}, "bader_charge_e": -1.13, "bader_charges_e": {"O1": -0.96, "C2": 0.47, "H3": 0.04, "C4": -0.31, "C5": -0.3, "C6": -0.1, "H7": 0.07, "C8": -0.12, "H9": 0.07}, "work_function_eV": {"clean": 5.2, "with_it": 4.62}, "d_band_centre_of_the_bonded_atoms_when_clean_eV": -1.38, "largest_move_of_a_slab_atom_Å": 0.18, "wavenumbers_cm-1": "187 197 234 278 349 421 447 487 581 623 687 749 804 865 873 936 979 1027 1036 1115 1169 1225 1280 1337 2872 3079 3104", "poses_and_their_eV_above_it_on_the_structures_mesh": [["O to 2 Ru; C to 2 Ru (×2); C to 1 Ru (×2)", 0.0], ["O to 2 Ru; C to 3 Ru (×2)", 0.11], ["O to 1 Ru; C to 2 Ru (×2); C to 1 Ru (×2)", 0.25], ["O to 1 Ru; C to 2 Ru (×2)", 0.26]], "structure_Å": "O1 0.00 0.00 1.50; C2 -0.17 -1.27 2.18; H3 0.39 -1.17 3.13; C4 0.18 -2.52 1.34; C5 -0.80 -3.59 1.51; C6 -1.93 -2.94 2.20; H7 -2.85 -3.43 2.51; C8 -1.65 -1.56 2.33; H9 -2.35 -0.84 2.77; Ru(s) 1.20 0.41 -0.19; Ru(s) -1.48 0.49 0.08; Ru(s) 1.25 -2.29 -0.29; Ru(s) -1.61 -2.23 0.12; Ru(s) -1.41 -5.03 0.10"}, "run_times": ["a search for a fragment's poses with the learned potential PET-MAD (65 atoms): 561 s on 16 vCPUs (Intel Xeon).", "relaxations with a learned potential, and not DFT (65 atoms): 18 s on one shared H100.", "rev-vdW-DF2 relaxation of a slab, 6 runs (56 to 65 atoms): 27 to 346 s each on 16 vCPUs (AMD EPYC, Intel Xeon).", "rev-vdW-DF2 single point on a slab, with a search for lower electronic states, 3 runs (56 to 65 atoms): 19 to 968 s each on 16 vCPUs (AMD EPYC, Intel Xeon).", "r²SCAN+rVV10 single point on a slab, with a search for lower electronic states, 2 runs (56 to 65 atoms): 107 to 126 s each on 16 vCPUs (AMD EPYC).", "optB88-vdW single point on a slab, with a search for lower electronic states, 2 runs (56 to 65 atoms): 62 to 68 s each on 16 vCPUs (Intel Xeon).", "RPBE single point on a slab, with a search for lower electronic states, 2 runs (56 to 65 atoms): 28 to 29 s each on 16 vCPUs (AMD EPYC).", "rev-vdW-DF2 force constants of an adsorbate by finite differences in the DFT code, 2 runs (65 atoms): 384 to 795 s each on 16 vCPUs (AMD EPYC, Intel Xeon)."]}